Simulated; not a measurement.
{"formula": "Ba2AlNbS6", "space_group": "R-3m", "property": "refractive index and optical absorption", "method": {"name": "r²SCAN by independent particles, moved to HSE06's gap, without excitons, local fields, phonons or spin–orbit coupling", "program": "dft", "known_error": "In our tests on 54 crystals with direct gaps over 1.2 eV, it missed the refractive index measured below the gap by 3% on average, while Abbe numbers were about a quarter too high, and absorption near the edge was often only half the measured."}, "caution": "Some of these results are doubtful; see the notes after them.", "values": {"refractive_index_at_long_wavelengths": 3.11, "electronic_permittivity": 9.7, "refractive_index_at_589_nm": 4.23, "refractive_index_at_589_nm_by_polarisation": {"across c": 4.25, "along c": 4.19}, "birefringence_at_long_wavelengths": 0.225, "birefringence_at_589_nm": 0.068, "abbe_number": null, "onset_of_direct_absorption_at_1_per_μm_eV": 1.42, "onset_above_band_gap_eV": 0.59, "onset_of_direct_absorption_at_10_per_μm_eV": 1.69, "direct_absorption_at_589_nm_per_μm": 38, "efficiency_of_an_ideal_solar_cell_0.5_μm_thick_by_direct_absorption_percent": 16.0}, "structure": {"cell": {"a": 6.845, "c": 34.126}, "sites": [["Ba", "6c", 0, 0, 0.1239], ["Ba", "6c", 0, 0, 0.2922], ["Al", "3a", 0, 0, 0], ["Al", "3b", 0, 0, 0.5], ["Nb", "6c", 0, 0, 0.414], ["S", "18h", 0.1638, 0.8362, 0.0405], ["S", "18h", 0.1635, 0.8365, 0.4583]], "relaxed_in": "r²SCAN", "starting_structure": "a calculated one from the Alexandria database"}, "ground_state": {"method": "r²SCAN", "program": "dft", "energy_above_hull_meV_per_atom": 87, "magnetic_order": "none"}, "notes_on_the_results": {"notes": ["Every transition is moved up by 0.45 eV, which makes the least direct gap 0.83 eV, as in HSE06. That is also its band gap.", "The transition across r²SCAN's least direct gap, at Γ, is forbidden or nearly so: its Kane energy 2|p|²/m is under 0.01 eV. The first transition at that point whose mean Kane energy is 1 eV or more lies 0.66 eV higher.", "Direct absorption that is under 1 per μm, but can still matter in a thick piece, begins at the least direct gap of 0.83 eV.", "The polarisations' onsets lie close together: their spread, from where one reaches 1 per μm to where all do, is 0.07 eV.", "Up to 8 eV, the mean ε₂, smoothed by 0.1 eV, has peaks of 15 at 2.2 eV and 8.1 at 6.3 eV.", "Light of 589 nm lies above the direct gap, so the index there is the real part of a complex one, which we haven't tested and which can change fast with the wavelength. The mean index doesn't rise from 656 nm to 486, where it is 4.14 and 2.55, so it has no Abbe number.", "Sunlight (AM1.5G) offers 52.9 mA/cm² above the band gap of 0.83 eV, of which a film 500 nm thick on a mirror, with no reflection at its front, absorbs 32.7. With only the radiative loss of a perfect absorber with that gap, a film's efficiency would be 16.0%. That is as uncertain as the absorption near the edge.", "The shift exceeds the gap that it corrects, so the strength of the absorption near the edge is uncertain.", "The onsets share the error of HSE06's gap. In our tests on 27 semiconductors to which it gave under 1 eV, HSE06 missed the measured gap by 0.2 eV on average.", "The remaining notes are on the crystal's structure and ground state.", "In r²SCAN, a gap as narrow as this crystal's is often half the real one, or less."]}, "run_times": {"this_property": ["HSE06 single point, 2 runs (20 atoms, 32 k-points): 23 to 25 s each on 16 vCPUs (AMD EPYC).", "r²SCAN single point with independent-particle optics (20 atoms, 75 k-points, 188 bands, k·p interpolation between the k-points): 84 s on 4 vCPUs (AMD EPYC).", "r²SCAN single point with independent-particle optics (20 atoms, 75 k-points, 1 k-point for the optics, 55 empty bands): 28 s on 4 vCPUs (AMD EPYC).", "Together these used 20 vCPU-minutes."]}}